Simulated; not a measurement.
{"formula": "Ag2InAlO4", "space_group": "P-3m1", "property": "point defect", "of": {"defect": "Ag on In's site"}, "method": {"name": "r²SCAN supercell at one k-point, searched from several starting structures in PBEsol, relaxed in VASP, given its energies by single points in our DFT code, corrected for its size, and set against HSE06's band edges", "program": "VASP 6.6.1 for the supercells' structures, with our DFT code for their energies, our DFT code for the band edges and the permittivity, and pydefect 0.10.1 for the correction", "known_error": "This sort of defect wasn't checked systematically, but donors' levels deeper than 0.1 eV were 0.4 eV from measured ones on average, and anion vacancies' 0.6 eV; formation energies were 0.5 eV off for Schottky and Frenkel pairs, nearly all in halides, and a like calculation of neutral oxygen vacancies was 0.8 eV off. All those tests but the oxygen vacancies' had VASP's energies for the supercells, and not our DFT code's. The cells weren't relaxed again in our DFT code, which would usually change the energies only slightly."}, "notes": ["Charges from +2 to −4 were calculated, in a supercell of 96 atoms whose images lie 10.6 Å apart. There, at one mean-value k-point, away from Γ, VASP relaxed 22 defect structures with PBEsol, and then, with r²SCAN, the best at each charge that the defect held. A relaxation stops, often at its first step in the second functional, once it is predicted to gain under 4 meV more in the first or 8 meV in the second, and that gain is counted. One that runs out of steps may have up to 50 meV left. The size correction (after Kumagai and Oba) uses a static permittivity of 7.8 to 10.8 by axis.", "Where Ag has a partly filled d or f shell, its levels are less sure, since r²SCAN misplaces such a shell.", "Each charge's spin was chosen at a k-point that splits degenerate levels, and in PBEsol unless another came close there, so a higher one may be the true one. Only the nearest neighbours are listed, so longer bonds may be left out.", "The remaining notes are on the crystal's structure and ground state.", "r²SCAN puts Cu's and Ag's filled d levels too high, so such a compound's gap is typically 0.8 to 1.5 eV too narrow, and can close."], "caution": "Some of these results are doubtful; see the notes after them.", "structure": {"cell": {"a": 3.071, "c": 12.557}, "sites": [["Ag", "2d", "1/3", "2/3", 0.2604], ["In", "1a", 0, 0, 0], ["Al", "1b", 0, 0, 0.5], ["O", "2d", "1/3", "2/3", 0.094], ["O", "2d", "1/3", "2/3", 0.4279]], "relaxed_in": "r²SCAN", "starting_structure": "a calculated one from the Open Quantum Materials Database"}, "values": {"host_band_gap_eV": 2.04, "stable_charges": null, "transition_levels": [{"charges": "+2/+1", "above_valence_band_eV": null, "below_conduction_band_eV": null}, {"charges": "+1/0", "above_valence_band_eV": null, "below_conduction_band_eV": null}, {"charges": "0/-1", "above_valence_band_eV": null, "below_conduction_band_eV": null}], "formation_energy_with_fermi_level_at_valence_band_top_eV": {"+2": null, "+1": null, "0": null, "-1": 2.61, "-2": 5.02}, "formation_energy_with_fermi_level_in_mid_gap_eV": null, "growth_for_these_energies": {"chemical_potentials_from_elements_at_0_K_eV": {"Ag": 0.0, "In": -3.59}, "in_equilibrium_with": ["the phases into which the crystal would decompose, in its place", "elemental Ag", "solid AgInO₂ from the Materials Project", "solid In₂O₃ from the Materials Project"]}, "unpaired_electrons": {"+2": 0, "+1": 1, "0": 2, "-1": 1}}, "ground_state": {"method": "r²SCAN", "program": "our DFT code", "energy_above_hull_meV_per_atom": 96, "magnetic_order": "none"}, "notes_on_the_results": {"notes": ["Aligned by the mean electrostatic potential, HSE06's valence-band top lies 0.69 eV below r²SCAN's, and its conduction-band bottom 0.20 eV above r²SCAN's, whose gap is 1.15 eV with the supercell's settings. Unless it is said below, a deep level stays put while those edges move, so its depth changes by that edge's shift.", "The formation energies and levels are from single points in our DFT code with r²SCAN, at the same k-point, on the structures that VASP relaxed: the perfect cell's and the defect's at charges of +2, +1, 0, −1 and −2. The elements' energies are our DFT code's too, as the chemical potentials are. The structures, the spins, the orbitals that decide which states count and the relaxation that follows a capture are VASP's. So are r²SCAN's own gap and band edges above.", "At a charge of −1, with one unpaired electron and 42% of the atoms' spin on one Ag, it has 6 O at 2.17 to 2.37 Å, where In had 6 O at 2.13 Å. At a charge of 0, with two unpaired electrons and 34% of the atoms' spin on one Ag, it has 6 O at 2.16 Å, where In had 6 O at 2.13 Å. At a charge of +1, with one unpaired electron and 63% of the atoms' spin on one Ag and two O, it has 6 O at 2.07 to 2.19 Å, where In had 6 O at 2.13 Å. At a charge of +2, it has 6 O at 2.08 Å, where In had 6 O at 2.13 Å.", "By these energies the crystal can't form from O₂ at 1000 K and 1 bar (−1.10 eV for O), so, of the growths that its competing phases allow, the one that needs the least of that gas is taken, whether or not it is the best. These energies put the crystal 96 meV per atom above its competing phases of other formulas, so it is taken as level with them, which narrows the chemical potentials' range or fixes them.", "The following capture's numbers are only for information, and aren't settled, since the energy of one of its two charges isn't. At a charge of +1 the defect can capture an electron from the conduction-band bottom, which frees 1.31 eV. The atoms then move, by 1.4 amu^½ Å in mass-weighted distance, and give 0.33 eV to phonons, so the emission peaks at 0.98 eV. Of that relaxation, 0.13 eV is the correction for the cell's size, mostly for the ions' polarisation beyond it. The motion and its forces are only those within the cell. By the forces that set off that motion, the phonons' mean energy is 55 meV. That makes the band 0.32 eV wide at half its height in the cold, and 0.36 eV at 300 K. The classical barrier to capture and the Huang–Rhys factor are too sensitive to the small forces that were left on the initial structure to be given. Any error in HSE06's gap passes into these energies. Stiff modes rule the phonons' mean energy, so a Huang–Rhys factor made from it would be a lower bound. This isn't the light of a transition within Ag's own d or f shells, which wasn't calculated. In our tests in GaN, this method's emission peaks were 0.15 to 0.9 eV too low.", "This method gives each carrier all of its band edge's move from r²SCAN to HSE06, or none of it, though a carrier may really take a part. Carriers that several atoms near the defect share are given none, which may leave the calculated state too low at a charge of +2, +1 and 0. So the energy at a charge of +2, +1 or 0 turns on that, and isn't settled. That leaves the list of stable charges, the formation energy in mid-gap and the levels (+2/+1), (+1/0) and (0/−1) unsettled.", "These numbers aren't settled, and are only for information. The charges that came out stable are +2, +1, 0 and −1. With the Fermi level at the valence-band top, the formation energy came out at −0.14 eV at a charge of +2, 0.26 eV at +1 and 1.00 eV at 0. Counted from the valence-band top, the runs put the level (+2/+1) at 0.41 eV, the level (+1/0) at 0.74 eV and the level (0/−1) at 1.61 eV. In mid-gap the formation energy came out at 1.00 eV.", "No growth is in equilibrium with so unstable a crystal. Its own atoms' chemical potentials are on average 0.10 eV higher than those that are used, and one element's may be many times that, which would shift the formation energies, but not the levels."]}, "run_times": {"this_property": ["Our DFT code, r²SCAN single point (8 atoms, 144 k-points): 8 s on 4 vCPUs (Intel Xeon).", "Our DFT code, HSE06 single point with band energies (8 atoms, 225 k-points, bands at 2 k-points): 27 s on 16 vCPUs (AMD EPYC).", "Our DFT code, r²SCAN single point with band energies (8 atoms, 225 k-points, bands at 4 k-points): 9 s on 4 vCPUs (Intel Xeon).", "Our DFT code, r²SCAN DFPT Γ-point phonons, permittivity and Born charges with their ground state (8 atoms, 225 k-points, further k-points of its own for the field's response): 31 s on 16 vCPUs (AMD EPYC).", "pydefect, finite-size charge corrections, 22 runs: 2 to 4 s each on 4 vCPUs (AMD EPYC), summing to 61 s.", "Our DFT code, r²SCAN single point, 6 runs (96 atoms, 1 k-point): from 47 s to 3.3 min (spin-polarised, charged cell) on 4 vCPUs (Intel Xeon), summing to 11 min.", "Its runs, timed or not, include those on the perfect crystal, and any on an element, but not those behind its hull of competing phases."]}}